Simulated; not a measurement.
{"series": "The ions of MoCpₙ(OH)2, in the gas", "what_changes": "the number of Cp ligands, n", "about": "These values are gathered from the members' own records, and the series may have further members that aren't given here. A pair of members is compared in the methods that have both. The methods disagree on it if two put it in opposite orders, each by more than any stated margin, and it's otherwise too close to tell if one is within that margin. Signs are counted likewise. A percentage is null where the mean size is within the margin. Agreement between methods doesn't show that they're right.", "quantities": [{"quantity": "the vertical ionisation energy, in eV", "methods_and_checks": ["Single points in PySCF, in a triple-zeta basis with diffuse functions (quadruple zeta for CCSD(T)), on ωB97X-D3(BJ) structures, with a shared spin–orbit shift and, unless the value is vertical, zero-point energy. A member may never have been made. The check that follows covers only the members that are marked as within it. On 24 measured vertical ionisation energies of transition metals' compounds (d⁰ and d¹⁰ halides and oxides, metallocenes and two carbonyls), ωB97M-V is off by a mean of 0.22 eV (2.3%), which passes the limit of 5% that was set beforehand, as do its trends."], "members": [{"member": "Mo(OH)2", "ωB97M-V": 7.82, "PBE0-D3(BJ)": 7.92, "r²SCAN-D4": 7.99, "B2GP-PLYP-D3(BJ)": 7.87, "CCSD(T)": 7.98}, {"member": "MoCp(OH)2", "note": "The methods disagree on the spin of MoCp(OH)2: the quartet is lower in PBE0-D3(BJ) and r²SCAN-D4, by up to 0.10 eV. The relaxed MoCp(OH)2 is taken as the doublet in every method.", "ωB97M-V": 6.5, "PBE0-D3(BJ)": 6.28, "r²SCAN-D4": 6.19, "B2GP-PLYP-D3(BJ)": 6.32, "CCSD(T)": 6.45}, {"member": "MoCp2(OH)2", "ωB97M-V": 6.54, "PBE0-D3(BJ)": 6.39, "r²SCAN-D4": 6.33, "B2GP-PLYP-D3(BJ)": 6.41}], "agreement": {"margin": 0.05, "all methods": {"on_each_member's_sign": {"agree": 3, "disagree": 0}, "on_each_pair's_order": {"agree": 2, "disagree": 0, "too_close_to_tell": 1}}, "PBE0-D3(BJ) against ωB97M-V": {"on_each_member's_sign": {"agree": 3, "disagree": 0}, "on_each_pair's_order": {"agree": 2, "disagree": 0, "too_close_to_tell": 1}, "mean_difference": -0.09, "mean_absolute_difference_as_percent_of_the_mean_size": 2.3, "mean_absolute_difference_in_changes_between_members_as_percent_of_their_mean_size": 24.2}, "r²SCAN-D4 against ωB97M-V": {"on_each_member's_sign": {"agree": 3, "disagree": 0}, "on_each_pair's_order": {"agree": 2, "disagree": 0, "too_close_to_tell": 1}, "mean_difference": -0.117, "mean_absolute_difference_as_percent_of_the_mean_size": 3.3, "mean_absolute_difference_in_changes_between_members_as_percent_of_their_mean_size": 36.4}, "B2GP-PLYP-D3(BJ) against ωB97M-V": {"on_each_member's_sign": {"agree": 3, "disagree": 0}, "on_each_pair's_order": {"agree": 2, "disagree": 0, "too_close_to_tell": 1}, "mean_difference": -0.0867, "mean_absolute_difference_as_percent_of_the_mean_size": 1.7, "mean_absolute_difference_in_changes_between_members_as_percent_of_their_mean_size": 17.4}, "CCSD(T) against ωB97M-V": {"on_each_member's_sign": {"agree": 2, "disagree": 0}, "on_each_pair's_order": {"agree": 1, "disagree": 0}, "mean_difference": 0.055, "mean_absolute_difference_as_percent_of_the_mean_size": 1.5, "mean_absolute_difference_in_changes_between_members_as_percent_of_their_mean_size": 15.9}}}, {"quantity": "the adiabatic ionisation energy, in eV", "methods_and_checks": ["Single points in PySCF, in a triple-zeta basis with diffuse functions (quadruple zeta for CCSD(T)), on ωB97X-D3(BJ) structures, with a shared spin–orbit shift and, unless the value is vertical, zero-point energy. A member may never have been made. Each ion has the lowest form that any start reached. Other isomers weren't searched for, and may lie lower. The check that follows covers only the members that are marked as within it. On 23 measured adiabatic ionisation energies of transition metals' compounds (small oxides, carbonyls, Cp compounds and three monofluorides), ωB97M-V is off by a mean of 0.22 eV (2.9%), which passes the limit of 5% that was set beforehand, as do its trends."], "members": [{"member": "Mo(OH)2", "ωB97M-V": 7.06, "PBE0-D3(BJ)": 7.08, "r²SCAN-D4": 7.02, "B2GP-PLYP-D3(BJ)": 6.96, "CCSD(T)": 7.02}, {"member": "MoCp(OH)2", "note": "The methods disagree on the spin of MoCp(OH)2: the quartet is lower in PBE0-D3(BJ) and r²SCAN-D4, by up to 0.10 eV. The relaxed MoCp(OH)2 is taken as the doublet in every method. The methods disagree on the spin of MoCp(OH)2⁺: the triplet is lower in r²SCAN-D4, by up to 0.03 eV. The relaxed MoCp(OH)2⁺ is taken as the singlet in every method.", "ωB97M-V": 6.23, "PBE0-D3(BJ)": 6.24, "r²SCAN-D4": 6.2, "B2GP-PLYP-D3(BJ)": 6.08, "CCSD(T)": 6.18}, {"member": "MoCp2(OH)2", "ωB97M-V": 6.17, "PBE0-D3(BJ)": 6.05, "r²SCAN-D4": 5.98, "B2GP-PLYP-D3(BJ)": 6.08}], "agreement": {"margin": 0.05, "all methods": {"on_each_member's_sign": {"agree": 3, "disagree": 0}, "on_each_pair's_order": {"agree": 2, "disagree": 0, "too_close_to_tell": 1}}, "PBE0-D3(BJ) against ωB97M-V": {"on_each_member's_sign": {"agree": 3, "disagree": 0}, "on_each_pair's_order": {"agree": 3, "disagree": 0}, "mean_difference": -0.03, "mean_absolute_difference_as_percent_of_the_mean_size": 0.8, "mean_absolute_difference_in_changes_between_members_as_percent_of_their_mean_size": 15.7}, "r²SCAN-D4 against ωB97M-V": {"on_each_member's_sign": {"agree": 3, "disagree": 0}, "on_each_pair's_order": {"agree": 3, "disagree": 0}, "mean_difference": -0.0867, "mean_absolute_difference_as_percent_of_the_mean_size": 1.3, "mean_absolute_difference_in_changes_between_members_as_percent_of_their_mean_size": 18.0}, "B2GP-PLYP-D3(BJ) against ωB97M-V": {"on_each_member's_sign": {"agree": 3, "disagree": 0}, "on_each_pair's_order": {"agree": 2, "disagree": 0, "too_close_to_tell": 1}, "mean_difference": -0.113, "mean_absolute_difference_as_percent_of_the_mean_size": 1.7, "mean_absolute_difference_in_changes_between_members_as_percent_of_their_mean_size": 6.7}, "CCSD(T) against ωB97M-V": {"on_each_member's_sign": {"agree": 2, "disagree": 0}, "on_each_pair's_order": {"agree": 1, "disagree": 0}, "mean_difference": -0.045, "mean_absolute_difference_as_percent_of_the_mean_size": 0.7, "mean_absolute_difference_in_changes_between_members_as_percent_of_their_mean_size": 1.2}}}, {"quantity": "the adiabatic electron affinity, in eV", "methods_and_checks": ["Single points in PySCF, in a triple-zeta basis with diffuse functions (quadruple zeta for CCSD(T)), on ωB97X-D3(BJ) structures, with a shared spin–orbit shift and, unless the value is vertical, zero-point energy. A member may never have been made. Each ion has the lowest form that any start reached. Other isomers weren't searched for, and may lie lower. The check that follows covers only the members that are marked as within it. On 36 measured adiabatic electron affinities of transition metals' compounds (mostly oxides and carbonyls, with only two halides), ωB97M-V is off by a mean of 0.20 eV (9.8%), which passes the limit of 12% that was set beforehand, as do its trends."], "members": [{"member": "Mo(OH)2", "note": "In the reference determinant of B2GP-PLYP-D3(BJ), Mo(OH)2⁻ is a mixture of spins (⟨S²⟩ is 4.06, against 3.75 for a pure quartet), which makes B2GP-PLYP-D3(BJ) less sure.", "ωB97M-V": 0.84, "PBE0-D3(BJ)": 0.59, "r²SCAN-D4": 0.52, "B2GP-PLYP-D3(BJ)": 0.72, "CCSD(T)": 0.87}, {"member": "MoCp(OH)2", "note": "The methods disagree on the spin of MoCp(OH)2: the quartet is lower in PBE0-D3(BJ) and r²SCAN-D4, by up to 0.10 eV. The relaxed MoCp(OH)2 is taken as the doublet in every method.", "ωB97M-V": 0.78, "PBE0-D3(BJ)": 0.81, "r²SCAN-D4": 0.82, "B2GP-PLYP-D3(BJ)": 0.86, "CCSD(T)": 0.9}, {"member": "MoCp2(OH)2", "note": "MoCp2(OH)2⁻ has 2 stretched or broken Mo–C bonds (3.74, 3.80 Å). So this value isn't comparable with an intact ion's. The methods disagree on the spin of MoCp2(OH)2⁻: the doublet is lower in B2GP-PLYP-D3(BJ), by up to 0.12 eV. The relaxed MoCp2(OH)2⁻ is taken as the quartet in every method.", "ωB97M-V": 0.75, "PBE0-D3(BJ)": 0.71, "r²SCAN-D4": 0.71, "B2GP-PLYP-D3(BJ)": 0.34}], "agreement": {"margin": 0.05, "all methods": {"on_each_member's_sign": {"agree": 3, "disagree": 0}, "on_each_pair's_order": {"agree": 0, "disagree": 2, "too_close_to_tell": 1}}, "PBE0-D3(BJ) against ωB97M-V": {"on_each_member's_sign": {"agree": 3, "disagree": 0}, "on_each_pair's_order": {"agree": 0, "disagree": 2, "too_close_to_tell": 1}, "mean_difference": -0.0867, "mean_absolute_difference_as_percent_of_the_mean_size": 13.5, "mean_absolute_difference_in_changes_between_members_as_percent_of_their_mean_size": 311.1}, "r²SCAN-D4 against ωB97M-V": {"on_each_member's_sign": {"agree": 3, "disagree": 0}, "on_each_pair's_order": {"agree": 0, "disagree": 2, "too_close_to_tell": 1}, "mean_difference": -0.107, "mean_absolute_difference_as_percent_of_the_mean_size": 16.9, "mean_absolute_difference_in_changes_between_members_as_percent_of_their_mean_size": 400.0}, "B2GP-PLYP-D3(BJ) against ωB97M-V": {"on_each_member's_sign": {"agree": 3, "disagree": 0}, "on_each_pair's_order": {"agree": 1, "disagree": 1, "too_close_to_tell": 1}, "mean_difference": -0.15, "mean_absolute_difference_as_percent_of_the_mean_size": 25.7, "mean_absolute_difference_in_changes_between_members_as_percent_of_their_mean_size": 544.4}, "CCSD(T) against ωB97M-V": {"on_each_member's_sign": {"agree": 2, "disagree": 0}, "on_each_pair's_order": {"agree": 0, "disagree": 0, "too_close_to_tell": 1}, "mean_difference": 0.075, "mean_absolute_difference_as_percent_of_the_mean_size": 9.3, "mean_absolute_difference_in_changes_between_members_as_percent_of_their_mean_size": 150.0}}}, {"quantity": "the peak of the total cross section for ionisation by electrons, in Å²", "methods_and_checks": ["The binary-encounter-Bethe (BEB) model, on PySCF's Hartree–Fock orbitals with its threshold moved to DFT's ionisation energy, or on G₀W₀'s levels from ωB97X-D3(BJ). Both have core potentials beyond Ne. On 1 measured peak cross section of a transition metal's compound, BEB on Hartree–Fock's levels is off by 0.30 Å² (2.0%), but that is too few to judge."], "members": [{"member": "Mo(OH)2", "BEB on Hartree–Fock's levels": 8.54, "BEB on G₀W₀'s levels": 10.3}, {"member": "MoCp(OH)2", "note": "The methods disagree on the spin of MoCp(OH)2: the quartet is lower in PBE0-D3(BJ) and r²SCAN-D4, by up to 0.10 eV. The relaxed MoCp(OH)2 is taken as the doublet in every method.", "BEB on Hartree–Fock's levels": 19.0, "BEB on G₀W₀'s levels": 22.8}, {"member": "MoCp2(OH)2", "BEB on Hartree–Fock's levels": 30.2, "BEB on G₀W₀'s levels": 35.4}], "agreement": {"BEB on G₀W₀'s levels against BEB on Hartree–Fock's levels": {"on_each_member's_sign": {"agree": 3, "disagree": 0}, "on_each_pair's_order": {"agree": 3, "disagree": 0}, "mean_difference": 3.59, "mean_absolute_difference_as_percent_of_the_mean_size": 18.6, "mean_absolute_difference_in_changes_between_members_as_percent_of_their_mean_size": 15.9}}}, {"quantity": "the mean static electronic polarisability, in Å³", "methods_and_checks": ["ωB97M-V without its VV10 term, in PySCF, with all electrons in x2c-TZVPPall and diffuse functions. The polarisability is the electronic part alone, from the dipole in small static fields. The check that follows covers only the members that are marked as within it. On 16 measured polarisabilities (of hydrides, halides, three metallocenes and OsO4), ωB97M-V is off by a mean of 0.31 Å³ (3.6%), which passes the limit of 6% that was set beforehand, as do its trends."], "members": [{"member": "Mo(OH)2", "ωB97M-V": 8.55}, {"member": "MoCp(OH)2", "note": "The methods disagree on the spin of MoCp(OH)2: the quartet is lower in PBE0-D3(BJ) and r²SCAN-D4, by up to 0.10 eV. The relaxed MoCp(OH)2 is taken as the doublet in every method.", "ωB97M-V": 14.8}, {"member": "MoCp2(OH)2", "ωB97M-V": 22.1}]}]}